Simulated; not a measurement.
{"formula": "C12H16Cl2MnN2O3", "space_group": "P-1", "property": "Bader charges", "method": {"name": "r²SCAN+rVV10, with Bader's analysis of the density", "program": "our DFT code", "known_error": "In our tests on over 100 crystals, our DFT code's and VASP's mean charges of an element differed by 0.01 e in the median, and by about 0.3 e at most, in perchlorates, where our DFT code's match a calculation with all the electrons."}, "notes": ["Sites are numbered by element in the order of the structure's list, and are given only where an element's atoms differ by 0.05 e or more.", "A Bader charge is not an oxidation state: in a salt it's usually smaller, and in an alloy it also counts how the atoms share the space.", "Our own script averages the atoms' charges, and gives any maximum of the density on a bond between two like atoms of a non-metal or metalloid to those atoms.", "The remaining notes are on the crystal's structure and ground state.", "Without a U, the gap in r²SCAN+rVV10 of a compound with moments on an open d shell can be several times too narrow.", "r²SCAN+rVV10 can choose the wrong magnetic order, or give one to a crystal that really has none."], "values": {"mean_charges_e": {"N": -1.37, "H": 0.22, "Mn": 1.49, "C": 0.25, "O": -1.23, "Cl": -0.75}, "charges_of_unlike_sites_e": {"H1": 0.62, "H2": 0.07, "H3": 0.06, "H4": 0.09, "H5": 0.07, "H6": 0.1, "H7": 0.08, "H8": 0.1, "H9": 0.11, "H10": 0.07, "H11": 0.66, "H12": 0.61, "H13": 0.07, "H14": 0.05, "H15": 0.1, "H16": 0.61, "C1": 0.5, "C2": -0.04, "C3": -0.04, "C4": 0.52, "C5": 0.54, "C6": 0.52, "C7": -0.02, "C8": -0.02, "C9": -0.03, "C10": 0.51, "C11": 0.52, "C12": -0.02}, "mean_basin_volumes_Å3": {"N": 14.1, "H": 5.4, "Mn": 10.5, "C": 10.1, "O": 16.6, "Cl": 33.7}}, "structure": {"cell": {"a": 7.825, "b": 9.594, "c": 11.196, "alpha": 71.73, "beta": 70.31, "gamma": 75.56}, "sites": [["N", "2i", 0.0073, 0.0025, 0.2664], ["N", "2i", 0.2218, 0.6786, 0.0358], ["H", "2i", 0.0696, 0.3209, 0.6428], ["H", "2i", 0.0979, 0.4458, 0.3086], ["H", "2i", 0.0996, 0.4692, 0.7472], ["H", "2i", 0.1094, 0.7294, 0.5126], ["H", "2i", 0.1392, 0.33, 0.1094], ["H", "2i", 0.2164, 0.1823, 0.3771], ["H", "2i", 0.2703, 0.9964, 0.6884], ["H", "2i", 0.3598, 0.8194, 0.5464], ["H", "2i", 0.3471, 0.3448, 0.8829], ["H", "2i", 0.3808, 0.7924, 0.8624], ["H", "2i", 0.3757, 0.7795, 0.2414], ["H", "2i", 0.3795, 0.5585, 0.402], ["H", "2i", 0.3855, 0.0833, 0.1239], ["H", "2i", 0.427, 0.9742, 0.2741], ["H", "2i", 0.4739, 0.5818, 0.7561], ["H", "2i", 0.4784, 0.3498, 0.5993], ["Mn", "2i", 0.1, 0.8727, 0.118], ["C", "2i", 0.0406, 0.5435, 0.2431], ["C", "2i", 0.0765, 0.8042, 0.5753], ["C", "2i", 0.1048, 0.1471, 0.3628], ["C", "2i", 0.1418, 0.0504, 0.284], ["C", "2i", 0.1573, 0.5514, 0.1048], ["C", "2i", 0.1679, 0.9517, 0.6722], ["C", "2i", 0.1977, 0.4299, 0.0517], ["C", "2i", 0.2162, 0.8547, 0.5929], ["C", "2i", 0.3126, 0.4387, 0.9255], ["C", "2i", 0.3327, 0.6867, 0.9134], ["C", "2i", 0.3363, 0.9964, 0.2119], ["C", "2i", 0.383, 0.5698, 0.8549], ["O", "2i", 0.0374, 0.6735, 0.279], ["O", "2i", 0.3484, 0.8682, 0.1707], ["O", "2i", 0.4323, 0.6499, 0.3573], ["Cl", "2i", 0.2022, 0.0819, 0.9253], ["Cl", "2i", 0.3005, 0.341, 0.4936]], "relaxed_in": "r²SCAN+rVV10", "starting_structure": "a measured one from the Crystallography Open Database"}, "ground_state": {"method": "r²SCAN+rVV10", "program": "our DFT code", "energy_above_hull_meV_per_atom": 185, "magnetic_order": "antiferromagnetic"}, "notes_on_the_results": {"notes": ["The remaining notes are on the crystal's structure and ground state.", "Its volume ends 6% smaller than in the measured structure from which it began. The calculation leaves out thermal and zero-point expansion."]}, "run_times": {"this_property": ["Our DFT code, r²SCAN+rVV10 single point with Bader charges (72 atoms, 60 k-points, spin-polarised): 5.9 min on 16 vCPUs (Intel Xeon)."]}}